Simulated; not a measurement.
{"formula": "BAsO3", "space_group": "P2_1/c", "property": "dielectric response", "method": {"name": "r²SCAN perturbation theory for the field, and r²SCAN+rVV10 finite displacements for the vibrations, at 0 K", "program": "dft", "known_error": "In our tests against measurements, in r²SCAN, electronic permittivities of main-group and closed-shell compounds were typically 4% too high (65 crystals), and static ones under 20 were 4% off (85, mostly measured at room temperature)."}, "notes": ["The indices and the reflectance, at normal incidence, hold well below the gap and above the vibrations, and the polarisability is by Clausius and Mossotti's relation. A single permittivity is a mean over directions, and the single index and the reflectance follow from the mean electronic permittivity. The principal indices are listed lowest first, and the birefringence is their spread.", "Tensors have x along a and y in the plane of a and b, and a Born tensor is that of the atom at its site's listed position, with a row for each direction of the field. An element's sites are numbered in the structure's order.", "The listed frequencies are harmonic, at Γ and transverse, with each degenerate set given once. Stability away from Γ wasn't calculated.", "The remaining notes are on the crystal's structure and ground state.", "The gap in r²SCAN+rVV10 is typically 20 to 30% too narrow, by our tests."], "structure": {"cell": {"a": 6.453, "b": 4.891, "c": 8.257, "beta": 106.56}, "sites": [["B", "4e", 0.2085, 0.2431, 0.1276], ["As", "4e", 0.234, 0.6528, 0.3826], ["O", "4e", 0.0536, 0.0861, 0.1684], ["O", "4e", 0.2723, 0.4954, 0.1972], ["O", "4e", 0.31, 0.151, 0.0133]], "relaxed_in": "r²SCAN+rVV10", "starting_structure": "a calculated one from the Open Quantum Materials Database"}, "values": {"static_permittivity": 5.88, "electronic_permittivity": 3.17, "ionic_permittivity": 2.7, "refractive_index": 1.78, "principal_refractive_indices": [1.746, 1.757, 1.838], "birefringence": 0.092, "reflectance_below_the_gap": 0.079, "electronic_polarisability_Å3_per_formula_unit": 6.26, "static_permittivity_tensor": [[5.95, 0, -0.15], [0, 4.95, 0], [-0.15, 0, 6.73]], "electronic_permittivity_tensor": [[3.23, 0, -0.15], [0, 3.05, 0], [-0.15, 0, 3.24]], "born_charges_e": [{"site": "B", "mean": 2.37, "tensor": [[2.39, 0.45, -1.04], [0.38, 2.67, 0.82], [-0.92, 1.2, 2.04]]}, {"site": "As", "mean": 2.99, "tensor": [[3.06, -0.17, 0.05], [-0.35, 2.62, 0.12], [0.03, -0.27, 3.3]]}, {"site": "O1", "mean": -1.73, "tensor": [[-2.78, -0.22, 0.03], [-0.51, -1.35, 0.19], [-0.02, 0.1, -1.05]]}, {"site": "O2", "mean": -1.8, "tensor": [[-0.95, 0.23, 0.53], [-0.09, -2.21, -0.87], [0.29, -1.44, -2.23]]}, {"site": "O3", "mean": -1.84, "tensor": [[-1.73, 0.16, 0.44], [0.35, -1.73, -0.74], [0.62, -1.39, -2.05]]}], "infrared_active_frequencies_cm-1": [89, 122, 148, 172, 201, 241, 246, 276, 276, 299, 318, 446, 447, 520, 530, 579, 606, 679, 687, 715, 748, 993, 1000, 1225, 1231, 1302, 1338], "permittivity_that_each_adds": [0.02, 0.25, 0.03, 0.37, 0.0, 0.01, 0.03, 0.01, 0.17, 0.03, 0.18, 0.3, 0.03, 0.42, 0.01, 0.01, 0.12, 0.09, 0.01, 0.02, 0.02, 0.03, 0.0, 0.19, 0.23, 0.12, 0.02], "other_optical_frequencies_cm-1": [81, 98, 106, 108, 151, 174, 206, 209, 211, 247, 264, 296, 315, 350, 456, 461, 507, 540, 584, 608, 681, 685, 712, 745, 1001, 1001, 1225, 1246, 1248, 1325], "highest_polar_longitudinal_frequency_cm-1": 1414}, "ground_state": {"method": "r²SCAN+rVV10", "program": "dft", "energy_above_hull_meV_per_atom": 44, "magnetic_order": "none"}, "notes_on_the_results": {"notes": ["Light that passes straight through the layers has indices of 1.746 and 1.820, which differ by 0.073.", "For a field straight across the layers the static permittivity is 5.93. Of the 2.70 that the ions add to the mean permittivity, 0.42 comes from the vibration at 520 cm⁻¹ (kinetic energy 74% O and 22% As), 0.37 from that at 172 cm⁻¹ (80% O and 18% As) and 0.30 from that at 446 cm⁻¹ (67% O, 21% As and 11% B). The lowest vibration that adds 0.1 or more is at 122 cm⁻¹ (52% O and 39% As), and adds 0.25. The polar vibrations' mean frequency, weighted by what each adds and taken over inverse squares, is 260 cm⁻¹. That leaves out those under 122 cm⁻¹, which together add only 0.02.", "The lowest optical vibration's kinetic energy is 53% As and 44% O, and the highest one's 71% B and 29% O.", "The structure's symmetry forbids piezoelectricity."]}, "run_times": {"this_property": ["r²SCAN+rVV10 finite-difference Γ-point phonons with their ground state (20 atoms, 36 k-points): 57 s on 16 vCPUs (AMD EPYC).", "r²SCAN DFPT permittivity and Born charges with their ground state (20 atoms, 36 k-points, further k-points of its own for the field's response): 13 s on 16 vCPUs (AMD EPYC).", "Together these used 19 vCPU-minutes."]}}